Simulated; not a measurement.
{"formula": "BaAuSe2", "space_group": "P4mm", "property": "Mössbauer parameters", "of": {"nucleus": "197Au"}, "method": {"name": "r²SCAN+rVV10", "program": "dft", "known_error": "Those of linear gold(I) were 11 to 38% too small, and those of square-planar gold(III) up to 1.9 mm/s off, most of all where the measured one is near zero."}, "notes": ["Spin–orbit coupling is left out, which can move the gradients at and beside Au. In our tests it moved some heavy elements' by next to nothing, and Bi's in Bi₂Se₃ by over half."], "structure": {"cell": {"a": 5.133, "c": 4.309}, "sites": [["Ba", "1a", 0, 0, 0], ["Au", "1b", 0.5, 0.5, 0.4081], ["Se", "2c", 0.5, 0, 0.4911]], "relaxed_in": "r²SCAN+rVV10", "starting_structure": "a calculated one from the Alexandria database"}, "values": {"sites": {"Au": {"isomer_shift_mm_per_s": null, "quadrupole_splitting_mm_per_s": 1.97, "Vzz_1e21_V_per_m2": 18.6, "asymmetry": 0, "Vzz_axis": "along c"}}}, "ground_state": {"method": "r²SCAN+rVV10", "program": "dft", "energy_above_hull_meV_per_atom": 67, "magnetic_order": "none"}, "notes_on_the_results": {"notes": ["The parameters are for atoms at rest. Velocities are for the γ ray of 77.3 keV. The splitting has the sign of eQVzz, for the ground level's tabulated quadrupole moment Q of +547 mb (Stone, IAEA, INDC(NDS)-0833, 2021).", "At Au the isomer shift comes out as +0.77 mm/s.", "By Löwdin's projections in the DFT code, Au's d orbitals hold 9.60 electrons, and dxy + dx²−y² − (dxz + dyz)/2 − dz² is −0.20, with z along the axis of Vzz. These counts move charge from anions to cations, so they compare only between sites with like neighbours, and to about 0.03 electron. A positive imbalance makes Vzz more positive, but uneven p orbitals, which aren't counted, often outweigh it.", "The isomer shift is against a source in Pt, from the density at the nucleus by a straight line that is fitted to the measured shifts of 12 sites. It misses those by nearly a fifth of their range, so the shift isn't given as a value.", "The remaining notes are on the crystal's structure and ground state.", "The crystal's relaxation began in space group Pmm2 with 4 atoms in the primitive cell, and ended within 0.03 Å of the higher symmetry of space group P4mm."]}, "run_times": {"this_property": ["r²SCAN+rVV10 single point with electric field gradients (4 atoms, 8,704 k-points): 3.5 min on 4 vCPUs (Intel Xeon).", "r²SCAN+rVV10 single point with electric field gradients on a coarser k-mesh as a check (4 atoms, 3,328 k-points): 1.8 min on 4 vCPUs (Intel Xeon).", "r²SCAN+rVV10 single point (4 atoms, 1,782 k-points): 37 s on 4 vCPUs (AMD EPYC).", "Together these used 24 vCPU-minutes."]}}